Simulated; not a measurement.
{"formula": "YCoGa", "space_group": "Pnma", "property": "pair of antisites", "of": {"defect": "Co and Ga on each other's sites", "charge": 0}, "method": {"name": "r²SCAN supercell, relaxed in a fixed cell", "program": "dft", "known_error": "It wasn't checked against measurement; in our tests larger cells changed it by up to 0.52 eV, and may change it by more where the two atoms aren't neighbours or leave their sites."}, "notes": ["Two nearby atoms of unlike elements, from among Co, Ga and Y, were exchanged in an antiferromagnetic supercell of 48 atoms that repeats every 9.9 Å, and all atoms were relaxed in the fixed cell.", "The remaining notes are on the crystal's structure and ground state.", "r²SCAN puts the magnetic metals Cr, Fe and Co too low in energy beside many of their compounds, so one that has been made can seem unstable, most of all where that element is among its competing phases.", "A non-collinear magnetic order, of which none was calculated, may be lower.", "r²SCAN can give a metal moments that are too large, or that the real one lacks, and can choose the wrong order."], "caution": "Some of these results are doubtful; see the notes after them.", "values": {"energy_to_exchange_two_nearby_atoms_eV": 0.53}, "structure": {"cell": {"a": 7.214, "b": 4.418, "c": 6.85}, "sites": [["Y", "4c", 0.0206, 0.25, 0.1956], ["Co", "4c", 0.3447, 0.25, 0.9285], ["Ga", "4c", 0.1938, 0.25, 0.6041]], "relaxed_in": "r²SCAN", "starting_structure": "a calculated one from the Materials Project"}, "ground_state": {"method": "r²SCAN", "program": "dft", "energy_above_hull_meV_per_atom": 52, "magnetic_order": "antiferromagnetic"}, "notes_on_the_results": {"notes": ["Those differ slightly, which adds to the error of any difference between the runs, and can by itself fail a check.", "The cheapest pair that stays exchanged is Co–Ga (2.47 Å), whose exchange takes 0.53 eV.", "The mean distance to the atoms that were nearest to each site goes from 2.52 to 2.63 Å with Ga on Co's site (1 Co and 3 Ga, which end at 2.45 to 2.75 Å) and from 2.52 to 2.37 Å with Co on Ga's site (1 Ga and 3 Co).", "The exchanged atoms' moments: Co +1.8 μB, against −1.5 on its own site. Each is counted in a sphere whose size follows the atom's shortest bond, so part of a change can come from that. It has a net moment of 2.84 μB.", "A learned potential (PET-OMat) gave DFT its first guesses, and found no other low minimum by pushing the atoms around this pair, leaving aside any in which it goes back. Also relaxed: Co–Ga (2.53 Å), 0.39 eV higher. That comparison is only on the relaxation's coarser k-points. Co–Y (2.89 Å), Co–Y (2.97 Å), Co–Y (2.87 Å) and Co–Y (3.54 Å) don't count, since on relaxing one of the two atoms goes back to its own site. Further pairs were relaxed only with that potential, which puts Ga–Y (3.03 Å), Ga–Y (3.13 Å), Ga–Y (3.06 Å) and Ga–Y (3.08 Å) higher, though it can misrank them.", "The remaining notes are on the crystal's structure and ground state.", "Learned potentials relaxed some other structures of this formula and put them higher, and DFT didn't calculate them, so one may still be lower."]}, "run_times": {"this_property": ["The learned potential PET-OMat, relaxations of a supercell with an antisite pair, 2 runs (48 atoms): 25 s (1 defect position) and 41 s (9 defect positions) on 16 vCPUs (AMD EPYC).", "r²SCAN relaxation in a fixed cell (48 atoms, 16 k-points, spin-polarised, 6 steps): 13 min on 16 vCPUs (AMD EPYC).", "r²SCAN relaxation in a fixed cell, 2 runs (48 atoms, 16 k-points, spin-polarised): 2.8 h (22 steps) and 2.8 h (19 steps) on 32 vCPUs (AMD EPYC).", "r²SCAN single point, 8 runs (spin-polarised): from 54 s (48 atoms, 16 k-points) to 9.5 min (48 atoms, 6×6×6 k-mesh) on 16 vCPUs (AMD EPYC), summing to 18 min.", "r²SCAN single point (12 atoms, 64 k-points, spin-polarised): 24 s on 4 vCPUs (AMD EPYC).", "r²SCAN relaxation in a fixed cell, 4 runs (48 atoms, 16 k-points, spin-polarised): from 69 s (4 steps) to 10 min (27 steps) on 16 vCPUs (AMD EPYC), summing to 19 min.", "r²SCAN relaxation in a fixed cell, with its SCF unconverged, 2 runs (48 atoms, 16 k-points, spin-polarised): 63 min (11 steps) and 69 min (16 steps) on 16 vCPUs (AMD EPYC).", "Together these used 230 vCPU-hours.", "Its runs, timed or not, include those on the perfect crystal."]}}